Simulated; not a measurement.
{"formula": "AuIn2", "space_group": "Fm-3m", "property": "a first look at the mean thermal expansion and, from orthorhombic up, each axis's", "method": {"name": "quasi-harmonic phonons in a learned potential, starting from the crystal as relaxed in r²SCAN", "program": "the learned potential PET-MAD", "settings": {"potential": "PET-MAD"}, "run_in": "PET-MAD", "by_quantity": ["bulk modulus: PET-MAD, Reuss's bound at 300 K, on a structure that the potential relaxed and DFT didn't", "Grüneisen parameter, linear thermal expansion: PET-MAD, quasi-harmonic to first order, on a structure that the potential relaxed and DFT didn't, at 300 K", "heat capacity: PET-MAD, quasi-harmonic to first order, at constant pressure, on a structure that the potential relaxed and DFT didn't, at 300 K"], "in_general": "The potential, not DFT, relaxes the crystal, whose phonons are calculated with it pulled and pushed. Grüneisen's relation gives the expansion, at the volume of 0 K. A potential's phonons can change erratically with strain. Which axis expands most is often wrong. The potential gives the forces and stresses. Our own scripts relax the crystal and take its compliance and force constants by finite differences, phonopy interpolates those, and the scripts sum over the modes.", "caveats": ["This first-order formula was chosen here over the full quasi-harmonic one because it matched measured expansions better, and this crystal may have been among those compared."]}, "values": {"mean_linear_thermal_expansion_at_300_K_by_a_learned_potential_in_10⁻⁶/K": 20.5, "mean_linear_thermal_expansion_from_300_to_1000_K_by_a_learned_potential_in_10⁻⁶/K": null, "mean_Grüneisen_parameter_at_300_K_by_a_learned_potential": 2.23, "thermal_pressure_coefficient_at_300_K_by_a_learned_potential_in_MPa/K": 3.82, "Reuss_bulk_modulus_at_300_K_by_a_learned_potential_in_GPa": "57.4 (and 63.5 at 0 K without vibrations)", "heat_capacity_at_constant_pressure_at_300_K_by_a_learned_potential_in_J/(K·mol_of_atoms)": 25.5, "thermal_expansion_along_a_at_300_K_by_a_learned_potential_in_10⁻⁶/K": 20.5, "thermal_expansion_along_b_at_300_K_by_a_learned_potential_in_10⁻⁶/K": 20.5, "thermal_expansion_along_c_at_300_K_by_a_learned_potential_in_10⁻⁶/K": 20.5}, "structure": {"cell": {"a": 6.571}, "sites": [["Au", "4a", 0, 0, 0], ["In", "8c", 0.25, 0.25, 0.25]], "relaxed_in": "r²SCAN", "starting_structure": "a measured one from the Crystallography Open Database"}, "notes_on_the_results": {"notes": ["Thermal expansion, quasi-harmonic to first order, in the learned potential PET-MAD, which learned r²SCAN. The potential itself relaxed the crystal, to 23.67 Å³ per atom, and every value here is for that structure, which DFT didn't relax. The phonons are on a dense mesh, with the crystal pulled and pushed a little. It leaves out electrons, spins, defects, melting and other changes of phase, and any anharmonicity beyond the modes' shift with strain.", "At 300 K the mean linear coefficient is 20.5 × 10⁻⁶/K. The mean coefficient is 17.8 at 100 K, 20.0 at 200 K, 20.6 at 400 K, 20.7 at 500 K and 20.8 at 700 K. By 1000 K its mean length has changed by over 1.7%, beyond which this first-order theory isn't trusted. At face value, and if the crystal stays solid, it gives an average of 20.7 from 300 to 1000 K, which isn't counted as a result. The modes and the stiffness are kept as at 0 K, so a real crystal's coefficient usually rises further when hot.", "At 300 K the coefficient is the mean Grüneisen parameter, 2.23, times the heat capacity, 1.71 J/(K cm³), over three times the bulk modulus, 62.2 GPa by Reuss's bound, all at the volume that zero-point motion gives at 0 K. The first two multiply to the thermal pressure coefficient, by which the pressure rises at fixed volume: 3.82 MPa/K.", "The lowest third of the modes, at 44 cm⁻¹ on average and with 61% of their kinetic energy on Au, have a Grüneisen parameter of 1.85, and add 5.7 × 10⁻⁶/K to the mean coefficient. For the middle third (89 cm⁻¹, 87% on In) those are 2.52 and 7.7, and for the highest (130 cm⁻¹, 74% on In) 2.32 and 7.0.", "Zero-point motion changes the static crystal's volume by +0.41%, and warming to 300 K by a further +1.51%. That takes the bulk modulus from the static crystal's 63.5 GPa to 57.4. The heat capacity at 300 K is 24.5 J/(K·mol of atoms) at constant volume, and 25.5 at constant pressure."]}, "run_times": {"this_calculation": ["The learned potential PET-MAD, relaxation (3 atoms): 13 s on 4 vCPUs (Intel Xeon).", "The learned potential PET-MAD, relaxation, and quasi-harmonic phonons in supercells (3-atom unit cell): 30 s on 4 vCPUs (Intel Xeon).", "Together these used 2.9 vCPU-minutes."]}}